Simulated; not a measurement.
{"property": "core-level binding energies and their shifts (XPS)", "surface": "amorphous Si₂N₂O with 1.7 NH₂, 3.4 OH and 3.4 NH per nm²", "species": "acetone (acetone), adsorbed whole. Its O is bonded to 1 Si of the surface; 1 of its C is bonded to 1 N of the surface. It accepts 1 hydrogen bond.", "structure_from": "r²SCAN+rVV10 in our DFT code relaxed it, after a search with a learned potential. It's the lowest structure found in which the adsorbate stays whole, and its reactions, which may lead lower, weren't searched for. In that functional it lies at -1.07 eV from the clean slab and the free adsorbate.", "series": ["Core levels after adsorption of aldehydes and ketones on amorphous Si₂N₂O with 1.7 NH₂, 3.4 OH and 3.4 NH per nm², changing the groups on the carbonyl"], "slab": "The slab was cut from a glass that learned NEP potentials quenched from the melt, and that r²SCAN+rVV10 relaxed to zero stress. Its lower part is held, and the cut bonds there are capped with H. The learned PET-MAD-S 1.6 annealed both the glass and the slab's top, and r²SCAN+rVV10 then chose among several forms. Here its cell has 38 N, 19 O, 35 Si, 30 H and 3 C in all, on 1.18 nm², which makes 0.85 of the added species per nm². This is one patch of 1.2 nm² of one glass, whose sites differ from each other and from other patches'. Its top has tetrahedra that share an edge, which may be unusually reactive. The clean face is metastable, as a rearranged form of a slab of 115 atoms lies about 2.6 eV lower in r²SCAN+rVV10.", "definition": "A binding energy is the energy that takes one electron out of that atom's core shell, with the other electrons relaxed and the nuclei held, as in the main line of an X-ray photoelectron spectrum (XPS). It counts from the clean face's vacuum level, with the substrate's own lines held where they are on the clean face, as spectra are aligned in practice. A measured spectrum counts from the sample's Fermi level, and so lies several eV lower, so it's the distances between the lines here, the substrate's included, that compare with one. A shift is this line less the other, so that a positive one is a higher binding energy. Its initial-state part is the change in the depth of the shell's Kohn–Sham level without a hole, and its final-state part is the rest, which is negative where the hole is better screened. Satellites, multiplets and vibrations are left out.", "method": "Plane-wave PAW DFT in VASP 6.6.1, in r²SCAN, HSE06 and PBEsol, all on that one structure, with a cutoff of 450 eV, real-space projectors, Gaussian smearing of 0.05 eV, the Γ point, and the Coulomb kernel cut off across the vacuum. The PAW files are N_GW, O, Si_GW, H and C. Each energy is the difference of two self-consistent total energies, with and without the hole (ΔSCF). The hole is spherical and has no spin, and the rest of the core is frozen. The runs have no spin. The electron leaves the slab. Our own classical correction turns the thin slab, with a hole in every cell, into a thick solid with one hole. It treats the hole as a charge in a layered dielectric (after Komsa and Pasquarello, Phys. Rev. Lett. 110, 095505, 2013), whose permittivity is the slab's own answer to a field in r²SCAN. With a hole the bands' fillings are held, with few or no empty bands, so VASP's warnings of too few bands and of their order are expected. The energy is minimised until a step gains under 3 meV, or for at most 16 steps (twice, if those still gain over 30), in PBEsol from the ground state's orbitals, and then in each other functional from the last one's. That aims at the state which grows out of the ground state, though where the hole pulls an empty level down, electrons can drift into it. Charges are Bader's, from critic2, and count the hole's own. They're only a rough guide to a shift, since a hole makes its atom's basin swell, and the border between two atoms of one element moves easily. So a species' gain of Bader electrons overstates what the hole draws from the slab, most of all where its atom is bonded to the surface. A bond here is a distance within about 0.4 Å of the sum of two covalent radii.", "scale": "The calculation gives only differences, so each functional is made to match one measured line of each element, which no shift depends on: O 1s at 539.9 eV in H2O gas (as given by Ozaki et al., 2016); C 1s at 290.84 eV in CH4 gas (as given by Wang and Chong, 2025); Si 2p3/2 at 107.1 eV in SiH4 gas (our estimate from the 107.3 eV that Ozaki et al., 2016 give for Si 2p, which we take for the doublet's centre); N 1s at 405.52 eV in NH3 gas (as given by Jana and Herbert, 2023).", "known_errors": "Our lab check was on OH, water and small molecules on oxides, half of them on TiO₂. r²SCAN missed 14 measured shifts between two lines of one element in one sample by 0.30 eV on average, or 11% of their mean size (HSE06 by 0.31 eV and PBEsol by 0.29 eV), and by 1.1 at most, and had the right sign in 14 of the 14 of 0.2 eV or more. It missed 4 distances between lines of unlike elements by 0.34 eV on average, or 0.16% (HSE06 by 0.26 eV and PBEsol by 0.53 eV), and by 0.5 at most. That met our own marks. It had no case like this one, with such a species on this sort of substrate, so these values' errors may be larger. On the molecules by which we chose the PAW files, r²SCAN's shifts differed on average from those of all-electron PySCF, whose whole core relaxes, by 0.03 eV for O (2%; 8 molecules; 0.05 eV in the final-state part alone), 0.05 eV for C (1%; 10 molecules; 0.03 eV in the final-state part alone), 0.18 eV for Si (7%; 6 molecules; 0.11 eV in the final-state part alone) and 0.04 eV for N (1%; 8 molecules; 0.02 eV in the final-state part alone). In tests on a few insulators and semiconductors, a line moved by 0.03 eV on average and 0.16 at most with the holes twice as far apart, at the same coverage (21 holes, in PBEsol); by 0.03 eV on average and 0.10 at most with a thicker slab (9 holes, in PBEsol); by 0.01 eV on average and 0.08 at most with a finer k-mesh (15 holes, in PBEsol); by 0.03 eV on average and 0.13 at most with a cutoff of 600 eV and exact projectors (9 holes, in r²SCAN). Between our thin slabs of one compound, the distance of the substrate's own lines from each other varies by up to about 0.4 eV (0.7 in SrTiO₃). No shift of a surface species from a free molecule was checked against measurements, and such a one also has the error of the face's vacuum level. The lines are for this coverage, and include the field of the species in the other cells. In three PBEsol tests outside metals, a quarter of the coverage moved a line by 0.14 to 0.37 eV, or 14 to 27% of the species' change to the vacuum level. A line also depends on its structure: bonds 0.02 Å shorter moved one molecule's Hf 4f by 0.22 eV.", "substrate": {"about": "Its own lines are of a hole on one atom near the clean slab's middle, which is only 5 Å under its outermost atoms, moved by their initial-state shifts to the mean of that element's atoms there.", "binding_energy_eV": {"Si 2p3/2": {"r²SCAN": 106.66, "HSE06": 106.7, "PBEsol": 106.46}, "N 1s": {"r²SCAN": 402.2, "HSE06": 402.26, "PBEsol": 402.29}, "O 1s": {"r²SCAN": 536.35, "HSE06": 536.32, "PBEsol": 536.35}}, "standard_deviation_of_those_atoms'_levels_in_r²SCAN_eV": {"Si": 0.25, "N": 0.28, "O": 0.31}, "electronic_permittivity_in_the_slab's_middle_in_r²SCAN": 3.3, "change_of_the_vacuum_level_from_the_clean_face's_in_r²SCAN_eV": -0.4}, "lines": [{"line": "O 1s", "atom": "O1", "which_is": "O in acetone, bonded to C, and to Si of the surface", "atoms_like_it_with_itself": 1, "bond_lengths_ang": {"C": [1.43], "surface Si": [1.7]}, "hydrogen_bonds": ["accepted from O, 1.89 Å from the H"], "height_over_the_clean_face's_outermost_heavy_atom_ang": -0.4, "binding_energy_eV": {"r²SCAN": 536.87, "HSE06": 536.87, "PBEsol": 536.92}, "shifts": [{"from": "the substrate's own line", "eV": {"r²SCAN": 0.52, "HSE06": 0.55, "PBEsol": 0.57}, "initial-state_part_in_r²SCAN_eV": 0.33, "final-state_part_in_r²SCAN_eV": 0.19}, {"from": "free acetone's O bonded to C", "eV": {"r²SCAN": -0.91, "HSE06": -0.93, "PBEsol": -0.96}, "initial-state_part_in_r²SCAN_eV": 0.57, "final-state_part_in_r²SCAN_eV": -1.48}], "in_r²SCAN": {"bader_charge_without_and_with_the_hole_e": [-1.37, -0.79], "species'_gain_of_bader_electrons_with_the_hole": 0.26, "correction_for_the_hole's_images_already_included_eV": 2.76}}, {"line": "C 1s", "atom": "C2", "which_is": "C in acetone, bonded to O and 2 C, and to N of the surface", "atoms_like_it_with_itself": 1, "bond_lengths_ang": {"O": [1.43], "C": [1.51, 1.51], "surface N": [1.48]}, "height_over_the_clean_face's_outermost_heavy_atom_ang": 0.4, "binding_energy_eV": {"r²SCAN": 292.72, "HSE06": 292.82, "PBEsol": 292.7}, "shifts": [{"from": "free acetone's C bonded to O and 2 C", "eV": {"r²SCAN": -0.98, "HSE06": -1.02, "PBEsol": -1.0}, "initial-state_part_in_r²SCAN_eV": 0.67, "final-state_part_in_r²SCAN_eV": -1.65}], "in_r²SCAN": {"bader_charge_without_and_with_the_hole_e": [0.84, -0.28], "species'_gain_of_bader_electrons_with_the_hole": 0.63, "correction_for_the_hole's_images_already_included_eV": 2.87}}, {"line": "C 1s", "atom": "C3", "which_is": "C in acetone, bonded to 3 H and C", "atoms_like_it_with_itself": 2, "bond_lengths_ang": {"H": [1.09, 1.09, 1.09], "C": [1.51]}, "height_over_the_clean_face's_outermost_heavy_atom_ang": 0.7, "binding_energy_eV": {"r²SCAN": 289.93, "HSE06": 289.95, "PBEsol": 289.87}, "shifts": [{"from": "free acetone's C bonded to 3 H and C", "eV": {"r²SCAN": -1.2, "HSE06": -1.21, "PBEsol": -1.26}, "initial-state_part_in_r²SCAN_eV": -0.04, "final-state_part_in_r²SCAN_eV": -1.16}], "in_r²SCAN": {"bader_charge_without_and_with_the_hole_e": [-0.02, -1.11], "species'_gain_of_bader_electrons_with_the_hole": 0.19, "range_of_the_like_atoms'_initial-state_shifts_from_this_one_eV": [0.0, 0.27], "correction_for_the_hole's_images_already_included_eV": 2.91}}, {"line": "Si 2p3/2", "atom": "Si4", "which_is": "surface Si bonded to O and 3 N, and to O of the species", "atoms_like_it_with_itself": 1, "bond_lengths_ang": {"O": [1.66], "N": [1.81, 1.84, 2.09], "species O": [1.7]}, "height_over_the_clean_face's_outermost_heavy_atom_ang": -1.9, "binding_energy_eV": {"r²SCAN": 107.35, "HSE06": 107.41, "PBEsol": 107.1}, "shifts": [{"from": "the substrate's own line", "eV": {"r²SCAN": 0.69, "HSE06": 0.7, "PBEsol": 0.64}, "initial-state_part_in_r²SCAN_eV": 0.77, "final-state_part_in_r²SCAN_eV": -0.08}], "in_r²SCAN": {"bader_charge_without_and_with_the_hole_e": [3.13, 3.06], "correction_for_the_hole's_images_already_included_eV": 2.58}}, {"line": "N 1s", "atom": "N5", "which_is": "surface N bonded to 2 H and Si, and to C of the species", "atoms_like_it_with_itself": 1, "bond_lengths_ang": {"H": [1.02, 1.02], "Si": [2.09], "species C": [1.48]}, "hydrogen_bonds": ["donated to N, 2.17 Å from the H"], "height_over_the_clean_face's_outermost_heavy_atom_ang": -0.6, "binding_energy_eV": {"r²SCAN": 404.79, "HSE06": 404.87, "PBEsol": 404.75}, "shifts": [{"from": "the substrate's own line", "eV": {"r²SCAN": 2.59, "HSE06": 2.61, "PBEsol": 2.46}, "initial-state_part_in_r²SCAN_eV": 1.96, "final-state_part_in_r²SCAN_eV": 0.63}], "in_r²SCAN": {"bader_charge_without_and_with_the_hole_e": [-1.33, -1.36], "correction_for_the_hole's_images_already_included_eV": 2.76}}], "agreement_of_the_functionals": {"shifts_whose_sign_they_agree_on": 6, "shifts_whose_sign_they_disagree_on": 0, "their_mean_span": "0.07 eV, or 6% of the shifts' mean size"}, "clean_face's_top_atoms'_binding_energies_in_r²SCAN_eV": ["O bonded to H and Si, 1.0 Å deep: 537.09", "O bonded to H and Si, 0.4 Å deep: 537.96", "N bonded to H and 2 Si, 1.9 Å deep: 402.54", "N bonded to H and 2 Si, 1.5 Å deep: 403.23", "Si bonded to O and 3 N, 3.4 Å deep: 106.54", "Si bonded to O and 3 N, 2.1 Å deep: 107.15", "N bonded to 2 H and Si, 0.0 Å deep: 403.89", "Si bonded to 4 N, 2.6 Å deep: 106.60", "Si bonded to 4 N, 3.4 Å deep: 106.84", "Si bonded to 3 O and N, 1.8 Å deep: 107.29", "N bonded to 3 Si, 2.8 Å deep: 402.23", "O bonded to 2 Si, 2.8 Å deep: 536.64"], "structure": {"about": "In Å, with z along the outward normal. The atoms with lines are numbered, and the rest of the species and the slab's nearest atoms follow.", "cell_ang": [[10.922, 0.0, 0.0], [0.068, 10.791, 0.0], [0.0, 0.0, 24.0]], "atoms": ["O1 0.00 0.00 0.00", "C2 0.89 -0.77 0.81", "C3 2.15 0.02 1.09", "Si4 -0.04 -0.82 -1.49", "N5 1.14 -1.89 -0.13", "C 0.18 -1.21 2.08", "H 1.89 0.89 1.69", "H 2.87 -0.59 1.65", "H 2.61 0.36 0.17", "H 0.82 -1.88 2.67", "H -0.75 -1.71 1.85", "H -0.04 -0.32 2.68", "H 0.71 -2.77 0.17", "H 2.13 -2.02 -0.32", "O -1.10 -2.08 -1.62", "N 1.23 -0.74 -2.77", "N -0.92 0.54 -2.34", "H -0.09 1.88 -0.17", "H -1.89 -3.33 1.11", "Si 0.22 0.48 -3.56", "O 3.67 2.58 -0.72", "N -1.42 -3.86 0.40", "N 3.83 -1.39 -1.50", "O -0.40 2.66 -0.65", "H 5.41 1.02 0.13", "H 3.74 -2.39 -1.36", "H 2.98 3.14 -1.10", "N 5.50 0.77 -0.85", "Si 4.54 1.77 -1.86", "Si -1.31 2.19 -1.93", "Si -1.76 -3.53 -1.25", "N 3.52 0.83 -2.91", "Si 2.99 -0.84 -2.91", "Si 5.46 -0.89 -1.18", "H -1.45 -4.85 0.64", "O 2.76 5.77 0.00"]}, "run_times": ["the ground state of a slab in VASP, in PBEsol and then r²SCAN and then HSE06, with its answer to a field (125 atoms): 929 s on 16 vCPUs (AMD EPYC).", "a core hole of a slab in VASP, in PBEsol and then r²SCAN and then HSE06, 5 runs (125 atoms): 440 to 786 s each on 16 vCPUs (AMD EPYC, Intel Xeon)."]}